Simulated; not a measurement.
{"subject": "Segregation of P in place of Si to the (114)[1-10] symmetric tilt boundary of MoSi2 (C11b)", "series": ["Guests in place of Si at the (114)[1-10] symmetric tilt boundary of MoSi2 (C11b), in which the guest changes", "P in place of Si at the grain boundaries of MoSi2 (C11b), in which the boundary changes"], "method": "Plane-wave PAW r²SCAN, at a cutoff of 450 eV, with no spin–orbit coupling, zero-point energy or entropy. The periodic cell has 144 sites and one guest for every 0.81 nm² of the boundary, 9.1 Å from its images. Its size is fixed, and its second boundary, whose atoms are held, is 12.0 Å away. The learned potential PET-MAD proposed forms at the boundary from 63 starts. r²SCAN relaxed 8 of those forms, mostly the likeliest to be lowest. The perfect crystal, in a cell of 81 sites, was searched likewise. Throughout, the perfect crystal included, the guest replaces one Si atom. It may prefer another sort of site, which isn't compared here. A guest beside a vacancy wasn't tried, and a large one may lie lower there. Relaxations ran to 0.015 eV/Å, looser than the program's default, on 4 k-points with a Gaussian smearing of 0.25 eV. Each energy is a single point on 29 k-points, at a smearing of 0.15 eV, with a search for lower electronic states, extrapolated to no smearing. In those the program solves a few k-points and interpolates to the rest, which isn't its default, and the search's trials take a coarser mesh. The other cells' meshes are about as dense. The other methods are such single points on r²SCAN's lowest structures, scaled to their own volume of MoSi2: PBEsol (300 eV, lengths × 0.9978) and RPBE (300 eV, lengths × 1.0101). Neighbours are an element's atoms up to 1.25 times as far as its nearest. A segregation energy is a form's energy less that of the guest's lowest form in the perfect crystal, so a negative one means that the boundary binds it. The perfect crystal's lowest form was also relaxed in r²SCAN in a cell of 432 sites. That changes its lowest energy by -0.05 eV in r²SCAN, -0.05 eV in PBEsol and -0.05 eV in RPBE, and the segregation energies count from there. Whether the guest would dissolve or precipitate isn't tested.", "known_errors": "In our tests on 6 cases in conducting compounds, twice the area moved the lowest segregation energy by 0.03 eV on average (3% of the mean size, and at most 0.05 eV), and the change in the work of separation by 0.02 eV on average (2% of the mean size, and at most 0.03 eV). Harder searches on other potentials found a form over 0.05 eV lower, in the bulk or at the boundary, in 1 of 20 random cases, and on the faces in 1 of 20. The wider cells were of NiAl, RuAl and TiN, the searches were in those, ZrN and TaN, and neither had a silicide or an antisite. In MoSi2 and WSi2 a defect's energy can converge slowly with the cell's size. So a weak binding's sign may differ at a lower coverage. ", "lab_check": "Too few measurements could be compared to pass or fail our segregation energies in conducting compounds. Against the only one, a loosely measured free energy in NiAl, r²SCAN bound the guest too strongly, by 438% of the measured size.", "clean_boundary": {"method": "r²SCAN", "crystal": "C11b", "disorientation_deg": 81.73, "energy_J_m2": 1.927, "excess_volume_A": 0.18, "work_of_separation_J_m2": 3.55, "roomiest_hole_radius_A": 2.0, "roomiest_hole_radius_in_the_bulk_A": 1.73, "repeat_in_coincidence_cells": 1, "found_by": "A search of 1,201 trials on interatomic potentials, ranked by the learned PET-MAD, varied the grains' slide, the boundary's number of atoms and its repeat, at the crystal's composition. r²SCAN relaxed the lowest candidates, and this is the lowest of those that ended soundly, or the simplest that ties with it."}, "in_the_perfect_crystal": [{"form": "in place of Si", "r²SCAN": {"site_without_the_guest": {"neighbours": "9 Si at a mean 2.88 Å and 5 Mo at a mean 2.60 Å", "Voronoi_volume_A3": 13.4}, "guest_to_neighbours_A": {"Mo": [2.56, 2.56, 2.56, 2.56, 2.63], "Si": [2.59, 2.67, 2.67, 2.67, 2.67, 3.22, 3.22, 3.22, 3.22]}, "guest_Voronoi_volume_A3": 13.4, "largest_move_of_the_host_A": 0.05, "guest_Bader_charge_e": -0.76}}], "at_the_boundary": [{"form": "in place of Si, 2.0 Å from the plane", "such_places_per_nm2": 3.69, "r²SCAN": {"site_without_the_guest": {"neighbours": "5 Mo at a mean 2.62 Å and 8 Si at a mean 2.91 Å", "Voronoi_volume_A3": 14.4}, "guest_to_neighbours_A": {"Mo": [2.46, 2.5, 2.53, 2.69, 2.73], "Si": [2.71, 2.73, 2.73, 2.74, 2.99, 3.2, 3.21, 3.28, 3.34]}, "guest_Voronoi_volume_A3": 14.4, "largest_move_of_the_host_A": 0.06, "guest_Bader_charge_e": -0.74, "segregation_energy_eV": -0.39}}, {"form": "in place of Si, 1.0 Å from the plane (the roomiest site)", "such_places_per_nm2": 3.69, "r²SCAN": {"site_without_the_guest": {"neighbours": "3 Si at a mean 2.56 Å and 5 Mo at a mean 2.65 Å", "Voronoi_volume_A3": 14.9}, "guest_to_neighbours_A": {"Si": [2.28, 2.53], "Mo": [2.47, 2.48, 2.62, 2.63, 2.74]}, "guest_Voronoi_volume_A3": 14.5, "largest_move_of_the_host_A": 0.1, "guest_Bader_charge_e": -1.03, "segregation_energy_eV": -0.31}}, {"form": "in place of Si, 0.7 Å from the plane", "such_places_per_nm2": 3.69, "r²SCAN": {"site_without_the_guest": {"neighbours": "6 Si at a mean 2.61 Å and 4 Mo at a mean 2.59 Å", "Voronoi_volume_A3": 13.4}, "guest_to_neighbours_A": {"Si": [2.38, 2.48, 2.54, 2.55, 2.88], "Mo": [2.41, 2.52, 2.6, 2.61]}, "guest_Voronoi_volume_A3": 13.3, "largest_move_of_the_host_A": 0.08, "guest_Bader_charge_e": -0.94, "segregation_energy_eV": -0.22}}, {"form": "in place of Si, 0.2 Å from the plane", "such_places_per_nm2": 3.69, "r²SCAN": {"site_without_the_guest": {"neighbours": "5 Si at a mean 2.47 Å and 3 Mo at a mean 2.55 Å", "Voronoi_volume_A3": 13.2}, "guest_to_neighbours_A": {"Si": [2.27, 2.37, 2.45, 2.65, 2.81], "Mo": [2.38, 2.49, 2.52]}, "guest_Voronoi_volume_A3": 13.1, "largest_move_of_the_host_A": 0.1, "guest_Bader_charge_e": -1.2, "segregation_energy_eV": -0.21}}, {"form": "in place of Si, 3.5 Å from the plane", "such_places_per_nm2": 3.69, "r²SCAN": {"site_without_the_guest": {"neighbours": "5 Si at a mean 2.60 Å and 5 Mo at a mean 2.61 Å", "Voronoi_volume_A3": 13.3}, "guest_to_neighbours_A": {"Mo": [2.51, 2.55, 2.56, 2.61, 2.63], "Si": [2.55, 2.6, 2.66, 2.66, 2.69]}, "guest_Voronoi_volume_A3": 13.2, "largest_move_of_the_host_A": 0.07, "guest_Bader_charge_e": -0.78, "segregation_energy_eV": -0.15}}, {"form": "in place of Si, 1.6 Å from the plane", "such_places_per_nm2": 3.69, "r²SCAN": {"site_without_the_guest": {"neighbours": "6 Si at a mean 2.61 Å and 4 Mo at a mean 2.60 Å", "Voronoi_volume_A3": 13.4}, "guest_to_neighbours_A": {"Si": [2.39, 2.54, 2.62, 2.67, 2.8, 2.91], "Mo": [2.46, 2.47, 2.56, 2.74]}, "guest_Voronoi_volume_A3": 13.4, "largest_move_of_the_host_A": 0.04, "guest_Bader_charge_e": -0.86, "segregation_energy_eV": -0.15}}, {"form": "in place of Si, 1.7 Å from the plane (the tightest site)", "such_places_per_nm2": 3.69, "r²SCAN": {"site_without_the_guest": {"neighbours": "5 Si at a mean 2.57 Å and 5 Mo at a mean 2.61 Å", "Voronoi_volume_A3": 13.1}, "guest_to_neighbours_A": {"Si": [2.33, 2.45, 2.54, 2.75], "Mo": [2.49, 2.52, 2.56, 2.59, 2.7]}, "guest_Voronoi_volume_A3": 13.1, "largest_move_of_the_host_A": 0.06, "guest_Bader_charge_e": -0.97, "segregation_energy_eV": -0.06}}], "lowest_form": {"segregation_energy_eV": {"r²SCAN": -0.39, "PBEsol": -0.33, "RPBE": -0.34}, "agreement": "The methods agree on the sign. In r²SCAN, PBEsol and RPBE the boundary binds the guest. They span 0.06 eV, or 15% of the largest."}, "cohesion": {"method": "The cell is parted at the weakest cut that was found for the clean boundary (others may be as weak) by 13 Å of vacuum, with a dipole correction, and relaxed. The change in the work of separation is the guest's energy on the faces less that in its lowest form at the boundary (Rice and Wang's measure), so a positive one strengthens it and a negative one embrittles it. This is ideal brittle parting, with no plasticity, and it matters only as far as the guest gathers there. r²SCAN relaxed 5 of the potential's forms on the faces.", "lab_check": "Too few measurements could be compared to pass or fail our changes to cohesion in conducting compounds. r²SCAN had the right sign for 0 of 2 guests that mechanical tests find to strengthen NiAl's boundaries, or for 2 of 2 with the guest left where the cut finds it. No other compound was checked.", "doubts": ["Some of these results are doubtful; see the notes after them."], "with_the_guest_in_its_lowest_form_on_or_just_under_either_face": {"form": "0.6 Å beyond the outermost plane of a face that ends in Mo and Si, with one Si site left empty 3.2 Å away", "r²SCAN": {"site_without_the_guest": {"neighbours": "4 Si at a mean 2.62 Å and 2 Mo at a mean 2.52 Å"}, "guest_off_that_site_A": 3.2, "guest_to_neighbours_A": {"Si": [2.31], "Mo": [2.41, 2.41, 2.64]}, "largest_move_of_the_host_A": 0.56, "guest_Bader_charge_e": -0.79, "change_in_work_function_eV": 0.25, "segregation_energy_eV": -1.2}, "change_in_work_of_separation_eV_per_guest": {"r²SCAN": -0.81, "PBEsol": -0.72, "RPBE": -0.84}, "at_this_coverage": {"r²SCAN": {"J_m2": -0.16, "percent_of_the_clean_work": -4.5}}, "agreement": "The methods agree on the sign. In r²SCAN, PBEsol and RPBE it lowers the work of separation of the boundary. They span 0.12 eV, or 14% of the largest."}, "with_the_guest_left_where_that_cut_finds_it": {"form": "in place of Si, 1.2 Å beneath the outermost plane of a face that ends in Mo and Si, though open to the vacuum", "r²SCAN": {"site_without_the_guest": {"neighbours": "4 Mo at a mean 2.59 Å and 8 Si at a mean 2.90 Å"}, "guest_to_neighbours_A": {"Mo": [2.42, 2.42, 2.61, 2.68], "Si": [2.68, 2.69, 2.69, 2.72, 3.25, 3.26, 3.26, 3.27]}, "largest_move_of_the_host_A": 0.67, "guest_Bader_charge_e": -0.75, "change_in_work_function_eV": 0.05, "segregation_energy_eV": -0.72}, "change_in_work_of_separation_eV_per_guest": {"r²SCAN": -0.33, "PBEsol": -0.29, "RPBE": -0.3}, "at_this_coverage": {"r²SCAN": {"J_m2": -0.07, "percent_of_the_clean_work": -1.8}}, "agreement": "The methods agree on the sign. In r²SCAN, PBEsol and RPBE it lowers the work of this parting, which isn't the easiest. They span 0.04 eV, or 12% of the largest."}, "notes_on_the_results": {"doubts": ["In r²SCAN, on the faces, the cell without the guest is magnetic, which may be an artefact.", "So its faces are metastable, and the value of a guest that disturbs them is unsure by up to about 0.4 eV."]}}, "structure": {"about": "The lowest form at the boundary, relaxed in r²SCAN, in Å, from the guest outwards. The boundary is normal to z.", "cell": [[6.792, -5.982, 0.0], [6.792, 5.982, 0.0], [0.0, 0.0, 24.034]], "atoms": "P 0.00 0.00 0.00; Mo -2.20 -0.70 0.83; Mo 2.26 -0.69 0.83; Mo -0.02 -2.44 -0.64; Mo -0.26 1.11 2.43; Si 0.00 -0.75 -2.60; Mo -0.01 1.79 -2.06; Si -2.29 0.95 -1.14; Si 2.29 0.95 -1.14; Si 0.04 2.72 0.30; Si 2.07 1.75 1.25; Si 2.27 -1.59 -1.59; Si -2.28 -1.59 -1.60; Si -2.50 1.73 1.25; Si -0.62 -1.37 2.98; Si 1.25 -2.45 2.22; Si -2.24 -3.28 0.28; Si 2.28 -3.28 0.29; Mo 2.25 3.51 -0.64; Mo 2.26 0.10 -3.58; Mo -2.28 3.51 -0.64; Mo -2.27 0.10 -3.58; Si -1.03 3.51 2.22; Si -0.21 -4.24 1.24; Mo 1.78 -0.62 4.03; Si 1.85 1.88 3.62; Si 0.00 -3.31 -3.05; Si -4.52 0.04 -0.02; Si 4.53 0.04 -0.02; Si 2.25 2.67 -3.05; Si -0.01 0.95 -4.54; Si -2.26 2.67 -3.04; Si -3.25 -2.45 2.22; Si -0.01 4.39 -1.58; Si -2.68 1.88 3.63; Mo -2.75 -0.62 4.04; Si -0.45 0.22 4.97; Mo 4.26 1.12 2.45; Si 3.91 -1.35 2.96; Si 0.00 -5.04 -1.14; Si 4.53 -0.74 -2.58; Si -4.54 -0.74 -2.58; Si 2.26 -2.47 -4.08; Si -2.27 -2.47 -4.08; Mo 4.53 1.80 -2.09; Mo 0.00 -1.61 -5.06; Mo -4.54 1.80 -2.08; Si -0.40 2.80 4.52; Mo 0.03 5.28 0.86; Si -0.01 3.51 -4.07; Si -0.41 -4.10 3.62; Mo -4.81 1.13 2.46; Si 1.86 -3.19 4.53; Mo -0.44 -2.34 5.48; Si -5.14 -1.36 2.95; Si -2.67 -3.19 4.53; Si 2.25 1.81 -5.56; Si -2.28 1.81 -5.56; Si 1.82 1.06 6.02; Si 4.08 0.21 4.98; Si 2.26 -0.74 -6.00; Si -2.27 -0.74 -6.00; Si 4.52 0.94 -4.54; Si -4.54 0.94 -4.54; Si -2.71 1.06 6.02; Mo -0.48 5.36 4.03; Mo 1.83 3.64 5.48; Si 1.83 -1.49 6.46; Mo 0.00 -5.88 -3.58; Si -0.01 -4.17 -5.56; Mo 4.52 -1.61 -5.05; Mo -4.53 -1.61 -5.05; Si 0.00 0.11 -7.04; Si -4.98 0.21 4.98; Mo -0.01 2.67 -6.53; Si -2.70 -1.49 6.46; Mo 4.09 -2.34 5.48; Mo -0.44 1.93 6.96; Si -0.44 -0.62 7.48; Mo 2.25 -3.32 -6.54; Mo -2.28 -3.32 -6.54; Si -0.44 -4.92 6.02; Si -0.43 4.49 6.46; Si -0.05 -2.48 -7.49; Si -0.01 5.24 -6.00; Mo 1.82 -4.05 6.96; Mo 4.08 1.93 6.96; Mo -2.24 0.94 -7.98; Mo 2.29 0.94 -7.98; Si 4.53 0.11 -7.04; Si -4.53 0.11 -7.04; Si 4.09 -0.63 7.48; Si 2.22 3.51 -7.49; Si -0.44 -3.20 7.95; Si -2.31 3.51 -7.49; Si 1.82 2.78 7.94; Mo 1.82 0.22 8.44; Si 2.23 -1.57 -8.40; Si -2.70 2.78 7.95; Si -2.30 -1.57 -8.40; Mo -2.71 0.22 8.44; Si -4.97 -0.63 7.48; Si 0.16 1.68 -9.07; Mo 0.03 -5.04 -7.98; Si 1.82 -2.35 8.97; Si -0.04 4.41 -8.40; Si -0.44 1.06 9.44; Mo -0.17 -0.79 -9.56; Si -2.70 -2.35 8.97; Si -0.44 3.63 8.97; Mo -0.44 -1.48 9.93; Si -4.36 1.68 -9.07; Si 0.58 -3.19 -9.81; Si -1.69 2.79 -9.81; Si 4.09 1.06 9.44; Si 4.69 1.68 -9.07; Mo 4.36 -0.79 -9.56; Mo 6.35 0.22 8.44; Si 2.84 2.79 -9.81; Mo -4.70 -0.79 -9.56; Si -4.97 1.06 9.44; Si 1.83 1.91 10.44; Mo 4.09 -1.48 9.93; Si -2.70 1.91 10.44; Si 1.82 -0.62 10.88; Si 2.04 -1.40 -10.78; Si -2.49 -1.40 -10.78; Mo -4.96 -1.48 9.93; Si -0.44 -4.07 10.44; Si -2.71 -0.62 10.88; Mo 1.80 1.02 -11.16; Mo -2.73 1.02 -11.16; Si -0.22 4.58 -10.78; Mo -0.43 2.79 11.38; Mo 1.84 -3.19 11.38; Si -0.47 -2.38 -11.73; Si -0.44 0.28 11.99; Mo -2.69 -3.19 11.38; Si -0.44 5.36 10.88; Mo -0.46 -4.96 -11.16; Si 1.80 3.60 -11.73; Si 4.06 -2.38 -11.73; Si 4.09 0.28 11.99; Si -4.96 0.28 11.99"}, "run_times": ["relaxations with the learned potential PET-MAD, which propose the guest's sites, 3 runs (81 to 144 atoms): 51 to 317 s each on 16 vCPUs (AMD EPYC, Intel Xeon).", "r²SCAN relaxation, 18 runs (81 to 144 atoms): 46 to 10,093 s each on 8 vCPUs (AMD EPYC, Intel Xeon).", "r²SCAN single point, with a search for lower electronic states, in the DFT code, 4 runs (81 atoms): 222 to 302 s each on 8 vCPUs (AMD EPYC).", "PBEsol stresses of the perfect crystal, for its lattice, in the DFT code (3 atoms): 20 s on 16 vCPUs (AMD EPYC).", "PBEsol single point, with a search for lower electronic states, in the DFT code, 4 runs (81 atoms): 78 to 132 s each on 8 vCPUs (AMD EPYC).", "RPBE stresses of the perfect crystal, for its lattice, in the DFT code (3 atoms): 19 s on 16 vCPUs (AMD EPYC).", "RPBE single point, with a search for lower electronic states, in the DFT code, 4 runs (81 atoms): 88 to 116 s each on 8 vCPUs (AMD EPYC).", "r²SCAN single point, with a search for lower electronic states, in the DFT code, 7 runs (144 to 432 atoms): 26 to 78 s each on one H100.", "r²SCAN single point, with a search for lower electronic states, in the DFT code, 7 runs (144 atoms): 377 to 846 s each on 16 vCPUs (AMD EPYC, Intel Xeon).", "PBEsol single point, with a search for lower electronic states, in the DFT code (144 atoms): 249 s on 16 vCPUs (Intel Xeon).", "PBEsol single point, with a search for lower electronic states, in the DFT code, 2 runs (144 atoms): 15 to 22 s each on one H200.", "RPBE single point, with a search for lower electronic states, in the DFT code (144 atoms): 103 s on 16 vCPUs (AMD EPYC).", "RPBE single point, with a search for lower electronic states, in the DFT code, 5 runs (144 to 432 atoms): 21 to 75 s each on one H100.", "r²SCAN relaxation, in which at least one calculation stopped for want of memory, 2 runs: 3,450 to 3,980 s each on 8 vCPUs (AMD EPYC, Intel Xeon).", "r²SCAN relaxation, 6 runs (144 to 432 atoms): 14 to 54 s each on one H100.", "PBEsol single point, with a search for lower electronic states, in the DFT code, 4 runs (144 to 432 atoms): 20 to 35 s each on one H100.", "RPBE single point, with a search for lower electronic states, in the DFT code (144 atoms): 39 s on one H200.", "rev-vdW-DF2 stresses of the perfect crystal, for its lattice, in the DFT code (3 atoms): 36 s on 16 vCPUs (Intel Xeon).", "rev-vdW-DF2 single point, with a search for lower electronic states, in the DFT code, 2 runs (81 atoms): 104 to 112 s each on 8 vCPUs (AMD EPYC).", "rev-vdW-DF2 single point, with a search for lower electronic states, in the DFT code, 2 runs (432 atoms): 22 to 34 s each on one H100."]}